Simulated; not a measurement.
{"material": "amorphous Hf₅₃Si₄₇ oxide", "nominal_atomic_percent": {"Hf": 17.67, "O": 66.67, "Si": 15.67}, "how_its_cells_were_made": "The learned potential PET-MAD-S 1.6 cooled 6 melts of about 102 atoms (starting temperature 4100 to 4500 K) at 91 to 99 K/ps, with its pressure corrected to DFT's, to 45% of their starting temperature, and then to 300 K in a few ps. VASP, in r²SCAN+rVV10 without spin, then relaxed each glass's atoms and volume at 0 K. Springs kept the hot anions from pairing. So fast a quench leaves more disorder than a real glass has, and the composition may really crystallise or unmix.", "cells": 6, "density": {"method": "The volume that VASP's r²SCAN+rVV10 gave after the learned potential's quench.", "known_error": "It was 4% from the measured density (root mean square) in 45 oxide glasses and dense films.", "g_per_cm3": 5.9}, "thermal_conductivity": {"method": "Calculated by the harmonic theory of Allen and Feldman, in r²SCAN+rVV10 without spin, by our plane-wave PAW DFT code. That relaxed each cell's atoms again at its volume, to 0.003 eV/Å, and found its force constants by perturbation theory, at 500 eV and Γ. They were interpolated to 4×4×4 wavevectors, with the long-ranged forces of the Born charges. A mode's diffusivity sums its couplings to the others by the heat flux, and we gave that sum's delta function a Gaussian's standard deviation of 1.2 to 1.3 meV, which is four spacings of the lower half of the modes. The modes have Bose–Einstein statistics, and the structure is frozen at every temperature. Anharmonicity, the long free paths of sound waves, any electrons' heat and a film's interfaces are left out.", "known_error": "It usually reads low, and it failed its check on films. For about 55 bulk oxide glasses at room temperature, it gave a median 0.8 of the measured value, and 0.65 to 1.1 for eight in ten. About a quarter of those were measured as diffusivities, which we multiplied by our own heat capacities. For 19 oxide and nitride films the median was 0.8 too, but that range was 0.5 to 1.6, and it predicted the changes between one laboratory's films no better than assuming none. In–Zn and In–Ga–Zn oxides read 0.45 to 0.75, and no oxide of Hf or Zr could be checked. Other temperatures are nearly unchecked, and the cold values can be much lower still, as Si₃N₄'s was at 100 K.", "numerical_tests": "In tests on three to fourteen oxide cells each, other k-points, a higher cutoff or HSE06 moved the value at 300 K by under 2%. Twice the atoms moved Al₂O₃'s by 2%, and SiO₂'s by −1 ± 8%. VASP's force constants, with our own sum, agreed within 3% in two cells.", "at_300_k_w_per_m_k": 0.638, "its_standard_error_over_the_cells": 0.02, "by_cell_at_300_k_w_per_m_k": {"1": 0.654, "2": 0.696, "3": 0.578, "4": 0.61, "5": 0.619, "6": 0.672}, "thermal_diffusivity_at_300_k_mm2_per_s": 0.298, "by_temperature_w_per_m_k": {"100 K": 0.327, "150 K": 0.444, "200 K": 0.529, "250 K": 0.591, "300 K": 0.638, "400 K": 0.702, "500 K": 0.741, "600 K": 0.766}}, "minimum_thermal_conductivity": {"method": "Cahill and Pohl's formula, for comparison, with the speeds of sound from Voigt's averages of VASP's r²SCAN+rVV10 elastic constants. For those a learned potential proposed how the ions follow a strain.", "known_error": "For about 75 oxides and nitrides, the value at 300 K was a median 1.0 times the measured one, and 0.7 to 1.6 for eight in ten. Such cells' Young's moduli average about a fifth under the measured ones, so the speeds are probably a tenth low.", "longitudinal_and_transverse_speeds_km_per_s": [4.68, 2.6], "at_300_k_w_per_m_k": 0.9, "at_high_temperature_w_per_m_k": 0.99}, "thermodynamics": {"method": "Our harmonic sums over the same r²SCAN+rVV10 modes of our DFT code, at constant volume.", "known_error": "They weren't checked against measurements. They leave out anharmonicity, expansion, the glass transition and the configurational entropy.", "heat_capacity_j_per_g_k": {"100 K": 0.146, "150 K": 0.219, "200 K": 0.279, "250 K": 0.326, "300 K": 0.363, "400 K": 0.416, "500 K": 0.45, "600 K": 0.472}, "vibrational_entropy_at_300_k_j_per_k_and_mole_of_atoms": 17.5, "zero_point_energy_mev_per_atom": 84.7}, "vibrations": {"method": "Our sums over the same harmonic r²SCAN+rVV10 modes and Allen–Feldman diffusivities of our DFT code, with the cells pooled. A participation ratio is 1 where all atoms share a mode's energy equally.", "known_error": "They weren't checked against measurements. In four cells of various glasses, VASP's wavenumbers agreed within about 5 cm⁻¹ (root mean square). So small a cell describes the lowest band poorly, and overstates a localised mode's participation ratio.", "columns": ["per cent of the modes", "their mean diffusivity in mm²/s", "per cent of the conductivity at 300 K", "their mean participation ratio at Γ", "per cent of the infrared intensity at Γ, by the Born charges of every cell"], "by_wavenumber_per_cm": {"0 to 100": [8.5, 0.547, 22.8, 0.2, 0.5], "100 to 200": [15.5, 0.344, 25.2, 0.31, 2.9], "200 to 300": [14.1, 0.28, 17.4, 0.39, 7.7], "300 to 400": [13.0, 0.256, 13.1, 0.37, 9.5], "400 to 500": [11.9, 0.23, 9.3, 0.34, 12.8], "500 to 600": [9.3, 0.203, 5.4, 0.26, 11.3], "600 to 700": [5.7, 0.19, 2.6, 0.19, 7.1], "700 to 800": [4.6, 0.142, 1.2, 0.15, 6.4], "800 to 900": [4.4, 0.111, 0.7, 0.11, 9.0], "900 to 1000": [5.9, 0.158, 1.0, 0.14, 14.2], "1000 to 1100": [5.1, 0.235, 1.0, 0.13, 13.2], "1100 to 1200": [1.7, 0.178, 0.2, 0.07, 4.3], "1200 to 1300": [0.4, 0.053, 0.0, 0.02, 1.0]}}, "dielectric_response": {"method": "Perturbation theory in r²SCAN+rVV10 by our DFT code, on a shifted 2×2×2 mesh, with the ions' part from the harmonic modes at Γ. One soft mode can dominate that part in a cell, so these are medians over every cell.", "known_error": "These weren't themselves checked against measurements. In 356 oxide cells both constants were a median 2% above those of a method in VASP, whose static constant erred by about 25% against measured oxides. That one was 1.6 to 1.8 times too high for five of nine films with much La or Zr, and only 0.4 to 0.6 of the four highest measured constants, those of Nb₂O₅, SrTa₂O₆, LaLuO₃ and a bismuth borate.", "electronic_dielectric_constant": 3.25, "static_dielectric_constant": 12.0, "mean_born_charges_e": {"Hf": 4.69, "O": -2.05, "Si": 3.46}}, "run_times": ["r²SCAN+rVV10 relaxation, perturbation theory with a field and Allen–Feldman sums in our DFT code, 6 runs (102 atoms): 639 to 737 s each on 16 vCPUs (AMD EPYC)."]}